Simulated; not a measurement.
{"formula": "Fr4RuO4", "space_group": "I4/m", "property": "refractive index and optical absorption", "method": {"name": "r²SCAN+rVV10 by independent particles, moved to HSE06's gap, without excitons, local fields, phonons or spin–orbit coupling", "program": "dft", "known_error": "We have no test on magnets, and in our tests on 54 other crystals with direct gaps over 1.2 eV, it missed the refractive index measured below the gap by 3% on average."}, "notes": ["Spin–orbit coupling, which is left out, may change the gap and this spectrum.", "The onsets share the error of HSE06's gap. In our one test on a magnet of a 4d or 5d metal HSE06's gap was about 2 eV wider than the measured one, and in 44 magnetic insulators of 3d metals it missed by 0.7 eV on average.", "The remaining notes are on the crystal's structure and ground state.", "Nearly all the compounds of Fr from which the hull is built are copies of like elements' compounds, so a missing competing phase is likelier than usual.", "Without a U, the gap in r²SCAN+rVV10 of a compound with moments on an open d shell can be several times too narrow.", "The magnetic orders were compared without spin–orbit coupling, which is strong on Ru, and can change which is lowest.", "r²SCAN+rVV10 can choose the wrong magnetic order, or give one to a crystal that really has none."], "caution": "Some of these results are doubtful; see the notes after them.", "structure": {"cell": {"a": 8.742, "c": 5.991}, "sites": [["Fr", "8h", 0.2017, 0.3927, 0], ["Ru", "2a", 0, 0, 0], ["O", "8h", 0.0667, 0.7934, 0]], "relaxed_in": "r²SCAN+rVV10", "starting_structure": "a guess, made by putting other elements into another crystal's structure, with its cell estimated from like compounds, by learned potentials and a fit to DFT's volumes"}, "values": {"refractive_index_at_long_wavelengths": 2.07, "electronic_permittivity": 4.28, "refractive_index_at_589_nm": 2.19, "refractive_index_at_589_nm_by_polarisation": {"across c": 2.27, "along c": 2.01}, "birefringence_at_long_wavelengths": 0.216, "birefringence_at_589_nm": 0.267, "abbe_number": null, "onset_of_direct_absorption_at_1_per_μm_eV": 2.77, "onset_above_band_gap_eV": 0.68, "onset_of_direct_absorption_at_10_per_μm_eV": 3.1, "direct_absorption_at_589_nm_per_μm": 0.052, "efficiency_of_an_ideal_solar_cell_0.5_μm_thick_by_direct_absorption_percent": 5.2}, "ground_state": {"method": "r²SCAN+rVV10", "program": "dft", "energy_above_hull_meV_per_atom": 0, "magnetic_order": "antiferromagnetic"}, "notes_on_the_results": {"notes": ["Every transition is moved up by 1.29 eV, which makes the least direct gap 2.10 eV, as in HSE06. That is also its band gap, to within 0.02 eV.", "The transition across r²SCAN+rVV10's least direct gap is forbidden or nearly so: its Kane energy 2|p|²/m is under 0.01 eV. The first transition at that point whose mean Kane energy is 1 eV or more lies 2.34 eV higher.", "Direct absorption that is under 1 per μm, but can still matter in a thick piece, begins at the least direct gap of 2.10 eV.", "Some polarisation reaches 1 per μm at 2.75 eV, and at 2.84 eV all of them do, a spread of 0.09 eV.", "Up to 9 eV, the mean ε₂, smoothed by 0.1 eV, has 6 peaks, of which the lowest in energy and the most prominent are 1.2 at 3.1 eV, 3.3 at 3.7 eV, 5.7 at 4.5 eV and 4.6 at 5.4 eV.", "Light of 589 nm lies above the direct gap, so the index there is the real part of a complex one, which we haven't tested and which can change fast with the wavelength. The mean index rises by 0.1190 from 656 to 486 nm, for an Abbe number of 10.0, which doesn't count, since the crystal absorbs at or near those wavelengths.", "Sunlight (AM1.5G) offers 12.8 mA/cm² above the band gap of 2.08 eV, of which a film 500 nm thick on a mirror, with no reflection at its front, absorbs 3.2. With only the radiative loss of a perfect absorber with that gap, a film's efficiency would be 5.2%. That is as uncertain as the absorption near the edge.", "The shift exceeds the gap that it corrects, so the strength of the absorption near the edge is uncertain. Where that absorption is strong, the index is uncertain too, even at long wavelengths. In a magnet one shift for all transitions is crude, and those within an ion's own shell, which colour many such crystals, are missing.", "The order of its spins splits polarisations that the given structure makes alike, so the spread of the onsets is unsure, and the birefringence may owe something to that order."]}, "run_times": {"this_property": ["HSE06 single point with band energies (18 atoms, 12 k-points, bands at 3 k-points, spin-polarised): 30 s on 32 vCPUs (Intel Xeon).", "r²SCAN+rVV10 single point with independent-particle optics, 2 runs (18 atoms, 128 k-points, spin-polarised): 80 s (1 k-point for the optics, 38 empty bands) and 1.8 h (93 empty bands, k·p interpolation between the k-points) on 16 vCPUs (AMD EPYC).", "Together these used 30 vCPU-hours."]}}